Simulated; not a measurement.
{"series": "Groups on a site of Se, in monolayer ZrSe₂", "what_changes": "what is put in", "about": "These values are gathered from the members' own records, and the series may have further members that aren't given here. A pair of members is compared in the methods that have both. The methods disagree on it if two put it in opposite orders, each by more than any stated margin, and it's otherwise too close to tell if one is within that margin. Signs are counted likewise. A percentage is null where the mean size is within the margin. Agreement between methods doesn't show that they're right.", "quantities": [{"quantity": "the neutral defect's formation energy, with every element from its own phase, in eV", "methods_and_checks": ["Plane-wave DFT, of single defects or pairs in free-standing monolayers, in cells of 72 to 252 sites at Γ, with no spin–orbit coupling. Each charge's lowest shape and spin was searched for, and charged cells are corrected to a lone defect. HSE06, r²SCAN+rVV10 and rev-vdW-DF2 are relaxed on their own lattices. The screened hybrid, whose exact exchange follows the sheet's screening, is a single point on HSE06's structure. X_Y is X on a site of Y, v a vacancy, ad an adatom and i an interstitial. The levels missed their lab check, by about 15% of the gap against 12 that were measured on substrates, and ordered those no better than chance. HSE06's type of doping was right in 24 of 26 cases. No formation energy was checked against a measurement."], "members": [{"member": "CH_Se", "note": "A carrier spreads over the cell, so this value depends on the cell's size. In r²SCAN+rVV10 it moves by +0.26 eV from Γ to the zone's boundary.", "HSE06": 3.3, "r²SCAN+rVV10": 3.04, "rev-vdW-DF2": 2.64}, {"member": "OH_Se", "note": "A carrier spreads over the cell, so this value depends on the cell's size. In r²SCAN+rVV10 it moves by +0.12 eV from Γ to the zone's boundary.", "HSE06": -1.75, "r²SCAN+rVV10": -2.09, "rev-vdW-DF2": -2.3}, {"member": "CO_Se", "HSE06": 0.79, "r²SCAN+rVV10": 0.55, "rev-vdW-DF2": 0.17}, {"member": "O₂_Se", "note": "The defect overlaps its images, so this value depends on the cell's size. In r²SCAN+rVV10 it moves by +0.16 eV from Γ to the zone's boundary. At the charge 0 the same atoms were 0.2 eV lower as another defect, in HSE06, which isn't counted.", "HSE06": -4.04, "r²SCAN+rVV10": -4.49, "rev-vdW-DF2": -4.82}, {"member": "SH_Se", "note": "A carrier spreads over the cell, so this value depends on the cell's size. In r²SCAN+rVV10 it moves by +0.12 eV from Γ to the zone's boundary.", "HSE06": 0.5, "r²SCAN+rVV10": 0.35, "rev-vdW-DF2": 0.16}], "agreement": {"margin": 0.1, "all methods": {"on_each_member's_sign": {"agree": 5, "disagree": 0}, "on_each_pair's_order": {"agree": 9, "disagree": 0, "too_close_to_tell": 1}}, "r²SCAN+rVV10 against HSE06": {"on_each_member's_sign": {"agree": 5, "disagree": 0}, "on_each_pair's_order": {"agree": 10, "disagree": 0}, "mean_difference": -0.288, "mean_absolute_difference_as_percent_of_the_mean_size": 13.9, "mean_absolute_difference_in_changes_between_members_as_percent_of_their_mean_size": 4.1}, "rev-vdW-DF2 against HSE06": {"on_each_member's_sign": {"agree": 5, "disagree": 0}, "on_each_pair's_order": {"agree": 9, "disagree": 0, "too_close_to_tell": 1}, "mean_difference": -0.59, "mean_absolute_difference_as_percent_of_the_mean_size": 28.4, "mean_absolute_difference_in_changes_between_members_as_percent_of_their_mean_size": 5.7}}}, {"quantity": "the (+1/0) level, in eV above the middle of each method's own gap", "methods_and_checks": ["Plane-wave DFT, of single defects or pairs in free-standing monolayers, in cells of 72 to 252 sites at Γ, with no spin–orbit coupling. Each charge's lowest shape and spin was searched for, and charged cells are corrected to a lone defect. HSE06, r²SCAN+rVV10 and rev-vdW-DF2 are relaxed on their own lattices. The screened hybrid, whose exact exchange follows the sheet's screening, is a single point on HSE06's structure. X_Y is X on a site of Y, v a vacancy, ad an adatom and i an interstitial. The levels missed their lab check, by about 15% of the gap against 12 that were measured on substrates, and ordered those no better than chance. HSE06's type of doping was right in 24 of 26 cases. No formation energy was checked against a measurement."], "members": [{"member": "CH_Se", "note": "HSE06's gap is 1.21 eV. A carrier spreads over the cell at one of the two charges, so this value depends on the cell's size. In r²SCAN+rVV10 it moves by +0.13 eV from Γ to the zone's boundary. In HSE06 the charge 0 is never the lowest (negative U).", "HSE06": -0.28, "screened hybrid": -0.47, "r²SCAN+rVV10": -0.62, "rev-vdW-DF2": -0.75}, {"member": "OH_Se", "note": "HSE06's gap is 1.21 eV. A carrier spreads over the cell, so this is a shallow, band-like level whose depth is mostly set by the cell's size, above all in the screened hybrid. In r²SCAN+rVV10 it moves by +0.05 eV from Γ to the zone's boundary. In HSE06 the charge 0 is never the lowest (negative U).", "HSE06": 0.43, "screened hybrid": 0.41, "r²SCAN+rVV10": 0.27, "rev-vdW-DF2": 0.09}, {"member": "CO_Se", "note": "HSE06's gap is 1.21 eV. A carrier spreads over the cell at one of the two charges, so this value depends on the cell's size. In r²SCAN+rVV10 it moves by -0.12 eV from Γ to the zone's boundary. In HSE06 at the charge 0 the group has parted, so this level includes breaking its bond. At the charge +1, r²SCAN+rVV10 has another shape or spin than HSE06, and rev-vdW-DF2 starts from that. In that shape the group has parted. In HSE06 the charge +1 is never the lowest (negative U).", "HSE06": -0.58, "screened hybrid": -0.74, "r²SCAN+rVV10": -0.53}, {"member": "O₂_Se", "note": "No such level was found in or near the gap."}, {"member": "SH_Se", "note": "HSE06's gap is 1.21 eV. A carrier spreads over the cell, so this is a shallow, band-like level whose depth is mostly set by the cell's size, above all in the screened hybrid. In r²SCAN+rVV10 it moves by +0.07 eV from Γ to the zone's boundary.", "HSE06": 0.39, "screened hybrid": 0.37, "r²SCAN+rVV10": 0.24, "rev-vdW-DF2": 0.06}], "agreement": {"margin": 0.1, "all methods": {"on_each_member's_sign": {"agree": 2, "disagree": 0, "too_close_to_tell": 2}, "on_each_pair's_order": {"agree": 4, "disagree": 0, "too_close_to_tell": 2}}, "screened hybrid against HSE06": {"on_each_member's_sign": {"agree": 4, "disagree": 0}, "on_each_pair's_order": {"agree": 5, "disagree": 0, "too_close_to_tell": 1}, "mean_difference": -0.0975, "mean_absolute_difference_as_percent_of_the_mean_size": 23.2, "mean_absolute_difference_in_changes_between_members_as_percent_of_their_mean_size": 17.6}, "r²SCAN+rVV10 against HSE06": {"on_each_member's_sign": {"agree": 4, "disagree": 0}, "on_each_pair's_order": {"agree": 4, "disagree": 0, "too_close_to_tell": 2}, "mean_difference": -0.15, "mean_absolute_difference_as_percent_of_the_mean_size": 41.7, "mean_absolute_difference_in_changes_between_members_as_percent_of_their_mean_size": 31.9}, "rev-vdW-DF2 against HSE06": {"on_each_member's_sign": {"agree": 1, "disagree": 0, "too_close_to_tell": 2}, "on_each_pair's_order": {"agree": 2, "disagree": 0, "too_close_to_tell": 1}, "mean_difference": -0.38, "mean_absolute_difference_as_percent_of_the_mean_size": 103.6, "mean_absolute_difference_in_changes_between_members_as_percent_of_their_mean_size": 19.7}}}, {"quantity": "the (0/-1) level, in eV above the middle of each method's own gap", "methods_and_checks": ["Plane-wave DFT, of single defects or pairs in free-standing monolayers, in cells of 72 to 252 sites at Γ, with no spin–orbit coupling. Each charge's lowest shape and spin was searched for, and charged cells are corrected to a lone defect. HSE06, r²SCAN+rVV10 and rev-vdW-DF2 are relaxed on their own lattices. The screened hybrid, whose exact exchange follows the sheet's screening, is a single point on HSE06's structure. X_Y is X on a site of Y, v a vacancy, ad an adatom and i an interstitial. The levels missed their lab check, by about 15% of the gap against 12 that were measured on substrates, and ordered those no better than chance. HSE06's type of doping was right in 24 of 26 cases. No formation energy was checked against a measurement."], "members": [{"member": "CH_Se", "note": "HSE06's gap is 1.21 eV. A carrier spreads over the cell, so this is a shallow, band-like level whose depth is mostly set by the cell's size, above all in the screened hybrid. In r²SCAN+rVV10 it moves by -0.22 eV from Γ to the zone's boundary. In HSE06 the charge 0 is never the lowest (negative U).", "HSE06": -0.42, "screened hybrid": -0.42, "r²SCAN+rVV10": -0.27, "rev-vdW-DF2": -0.08}, {"member": "OH_Se", "note": "HSE06's gap is 1.21 eV. A carrier spreads over the cell at one of the two charges, so this value depends on the cell's size. In r²SCAN+rVV10 it moves by -0.01 eV from Γ to the zone's boundary. In HSE06 at the charge -1 the group has parted, so this level includes breaking its bond. In HSE06 the charge 0 is never the lowest (negative U).", "HSE06": 0.21, "screened hybrid": 0.15, "r²SCAN+rVV10": 0.26, "rev-vdW-DF2": 0.17}, {"member": "CO_Se", "note": "HSE06's gap is 1.21 eV. In HSE06 at the charge 0 the group has parted, so this level includes breaking its bond. In rev-vdW-DF2 a carrier spreads over the cell, unlike in HSE06. In HSE06 the charge -1 is never the lowest (negative U).", "HSE06": 0.51, "screened hybrid": 0.42, "r²SCAN+rVV10": 0.41, "rev-vdW-DF2": 0.3}, {"member": "O₂_Se", "note": "HSE06's gap is 1.21 eV. A carrier spreads over the cell at one of the two charges, so this value depends on the cell's size. In r²SCAN+rVV10 it moves by +0.14 eV from Γ to the zone's boundary. At the charge 0 the same atoms were 0.2 eV lower as another defect, in HSE06, which isn't counted. In HSE06 the charge -1 is never the lowest (negative U).", "HSE06": 0.4, "screened hybrid": 0.24, "r²SCAN+rVV10": 0.09, "rev-vdW-DF2": -0.08}, {"member": "SH_Se", "note": "HSE06's gap is 1.21 eV. A carrier spreads over the cell at one of the two charges, so this value depends on the cell's size. In r²SCAN+rVV10 it moves by -0.04 eV from Γ to the zone's boundary. In HSE06 at the charge -1 the group has parted, so this level includes breaking its bond. At the charge -1 the carrier is lower when spread over the cell in HSE06 and r²SCAN+rVV10, where a higher state that holds it is counted.", "HSE06": 0.72, "screened hybrid": 0.67, "r²SCAN+rVV10": 0.76, "rev-vdW-DF2": 0.7}], "agreement": {"margin": 0.1, "all methods": {"on_each_member's_sign": {"agree": 3, "disagree": 0, "too_close_to_tell": 2}, "on_each_pair's_order": {"agree": 8, "disagree": 1, "too_close_to_tell": 1}}, "screened hybrid against HSE06": {"on_each_member's_sign": {"agree": 5, "disagree": 0}, "on_each_pair's_order": {"agree": 9, "disagree": 0, "too_close_to_tell": 1}, "mean_difference": -0.072, "mean_absolute_difference_as_percent_of_the_mean_size": 15.9, "mean_absolute_difference_in_changes_between_members_as_percent_of_their_mean_size": 14.0}, "r²SCAN+rVV10 against HSE06": {"on_each_member's_sign": {"agree": 4, "disagree": 0, "too_close_to_tell": 1}, "on_each_pair's_order": {"agree": 9, "disagree": 1}, "mean_difference": -0.034, "mean_absolute_difference_as_percent_of_the_mean_size": 28.8, "mean_absolute_difference_in_changes_between_members_as_percent_of_their_mean_size": 41.5}, "rev-vdW-DF2 against HSE06": {"on_each_member's_sign": {"agree": 3, "disagree": 0, "too_close_to_tell": 2}, "on_each_pair's_order": {"agree": 8, "disagree": 1, "too_close_to_tell": 1}, "mean_difference": -0.082, "mean_absolute_difference_as_percent_of_the_mean_size": 48.2, "mean_absolute_difference_in_changes_between_members_as_percent_of_their_mean_size": 70.9}}}]}